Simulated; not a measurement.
{"formula": "La2Al4O9", "space_group": "Pbam", "property": "large polarons", "method": {"name": "r²SCAN, by Fröhlich's model and Feynman's solution of it, from the band masses, the Born charges and the vibrations at Γ", "program": "dft", "known_error": "In our tests on six simple semiconductors and halides, the electrons' coupling lay within 20% of the value that follows from measurements in five (listed by Devreese, arXiv:cond-mat/0004497) and was half of it in CuCl (whose measured phonon we took from memory), and holes, edges of d or f bands and compounds of Pb, Bi or Po weren't tested."}, "notes": ["The remaining notes are on the crystal's structure and ground state.", "The gap in r²SCAN is typically 20 to 30% too narrow, by our tests."], "caution": "Some of these results are doubtful; see the notes after them.", "structure": {"cell": {"a": 7.639, "b": 8.395, "c": 5.666}, "sites": [["La", "4g", 0.1489, 0.325, 0], ["Al", "4e", 0, 0, 0.2588], ["Al", "4h", 0.1425, 0.6612, 0.5], ["O", "2d", 0, 0.5, 0.5], ["O", "4g", 0.1533, 0.0514, 0], ["O", "4h", 0.1479, 0.0727, 0.5], ["O", "8i", 0.103, 0.782, 0.2499]], "relaxed_in": "r²SCAN", "starting_structure": "a calculated one from the Materials Project"}, "values": {"electron_frohlich_coupling": null, "electron_polaron_binding_meV": null, "electron_polaron_mass_m_e": null, "hole_frohlich_coupling": null, "hole_polaron_binding_meV": null, "hole_polaron_mass_m_e": null, "mean_longitudinal_polar_phonon_meV": null}, "ground_state": {"method": "r²SCAN", "program": "dft", "energy_above_hull_meV_per_atom": 115, "magnetic_order": "none"}, "notes_on_the_results": {"notes": ["A vibration at Γ is imaginary, at 119i cm⁻¹, so the crystal would distort. That vibration's kinetic energy is 72% O and 22% La. The model can't be solved with that vibration. ε∞, which doesn't depend on the vibrations, is 3.54."]}, "run_times": {"this_property": ["r²SCAN DFPT Γ-point phonons, permittivity and Born charges with their ground state (30 atoms, 24 k-points, further k-points of its own for the field's response): 46 s on 16 vCPUs (AMD EPYC).", "r²SCAN single point with band energies, 5 runs (30 atoms, 24 k-points): from 9 s (bands at 17 k-points) to 31 s (bands at 197 k-points) on 16 vCPUs (AMD EPYC), summing to 77 s.", "r²SCAN single point with band energies (30 atoms, 24 k-points, bands at 1 k-point): 10 s on 4 vCPUs (AMD EPYC).", "Together these used 33 vCPU-minutes."]}}